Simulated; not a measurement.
{"formula": "Cs2NaScP2", "space_group": "Ibam", "property": "relaxed structure and formation energy", "method": {"name": "r²SCAN+rVV10", "program": "dft"}, "notes": ["A learned potential took the relaxation's first steps, and DFT finished it. No distortion of lower symmetry was looked for, except any that an order of spins or orbitals brings, so the crystal may be unstable against one.", "The hull is built from a list of measured and predicted phases of these elements, in the same method. Most of those were relaxed by a learned potential and then loosely by DFT, which in a few left the potential's cell as it was.", "In our tests the cohesive energies of 22 transition metals missed by 0.4 eV per atom on average, and a compound carries its elements' errors in proportion.", "Our list of phases has no other structure of this formula, so none was compared.", "The gap in r²SCAN+rVV10 is typically 20 to 30% too narrow, by our tests."], "values": {"formation_energy_eV_per_atom": -0.915, "energy_above_hull_meV_per_atom": 0, "cohesive_energy_eV_per_atom": 3.25, "band_gap_eV": 1.49, "gap_is_direct": false, "least_direct_gap_eV": 1.86, "density_g_per_cm3": 3.56, "volume_Å3_per_atom": 30.74, "magnetic_order": "none", "dimensions_of_bonding": 3, "is_polar": false, "nearest_neighbours_Å": {"Sc–P": 2.6, "Na–P": 2.94, "Cs–Na": 3.66}, "neighbours": {"Cs": "2 Na at 3.66 Å, 5 P (1 at 3.72, 3 at 3.74 and 1 at 3.78 Å), 2 Sc at 3.90 Å and 6 Cs (2 at 4.04, 2 at 4.06 and 2 at 4.45 Å) [1 more P at 4.30 Å]", "Na": "4 P at 2.94 Å, 2 Na at 3.37 Å, 2 Sc at 3.43 Å and 4 Cs at 3.66 Å [NaP₄ tetrahedron, angles 95 to 125°]", "Sc": "4 P at 2.60 Å, 2 Sc at 3.37 Å, 2 Na at 3.43 Å and 4 Cs at 3.90 Å [ScP₄ tetrahedron, angles 99 to 117°]", "P": "2 Sc at 2.60 Å (81° apart), 2 Na at 2.94 Å and 5 Cs (1 at 3.72, 3 at 3.74 and 1 at 3.78 Å)"}, "lowest_mixture_of_other_formulas": [{"formula": "Cs3P", "space_group": "P6_3cm", "share_of_atoms": 0.444, "formation_energy_eV_per_atom": -0.35, "structure_is_by_analogy": true}, {"formula": "ScP", "space_group": "Fm-3m", "share_of_atoms": 0.333, "formation_energy_eV_per_atom": -1.709, "structure_is_from": "the Materials Project"}, {"formula": "Na3P", "space_group": "P6_3/mmc", "share_of_atoms": 0.222, "formation_energy_eV_per_atom": -0.464, "structure_is_from": "the Materials Project"}], "energy_above_that_mixture_meV_per_atom": -87}, "structure": {"cell": {"a": 6.864, "b": 15.968, "c": 6.73}, "sites": [["Cs", "8j", 0.2123, 0.182, 0], ["Na", "4a", 0, 0, 0.25], ["Sc", "4b", 0.5, 0, 0.25], ["P", "8j", 0.2094, 0.4147, 0]], "relaxed_in": "r²SCAN+rVV10", "before_relaxation": {"source": "a guess, made by putting other elements into another crystal's structure, and relaxing or resizing it with learned potentials", "space_group": "Ibam", "cell": {"a": 6.908, "b": 16.206, "c": 6.75}, "sites": [["Cs", "8j", 0.2131, 0.1796, 0], ["Na", "4a", 0, 0, 0.25], ["Sc", "4b", 0.5, 0, 0.25], ["P", "8j", 0.2095, 0.4155, 0]]}}, "notes_on_the_results": {"notes": ["Through its 4 P, Na shares edges with 2 Na and 2 Sc, and corners with 4 Sc. Through its 4 P, Sc shares edges with 2 Na and 2 Sc, and corners with 4 Na. That count leaves out Cs.", "The formation energy is relative to bcc Cs, bcc Na, hcp Sc (ferromagnetic in r²SCAN+rVV10, unlike the real metal; the moments lower that metal by about 40 meV per Sc atom) and black P (measured enthalpies usually start from red P or else from white P, which lies higher).", "The relaxed crystal is itself among the listed phases, one built by analogy with a form of Cs₂NaInP₂.", "No moments survive from a start with parallel spins.", "The band gap is indirect, from a point near k = (0.51, 0, 0) to Γ. The least direct gap lies at a point near k = (0.5, 0.06, 0). Here k is in the reciprocal axes of the conventional cell."], "on_the_method": {"known_error": "On compounds with a large volume per atom in our tests, it missed measured formation enthalpies by 0.06 eV per atom and volumes by 1.7% on average. Its competing phases and elements may have used any of our builds. Put on one zero, their energies agreed within 0.13 meV per atom in nine of ten, but about one magnetic run in fifty ended in another state."}}, "run_times": {"relaxation_and_ground_state": ["The learned potential PET-MAD, first guess at the structure, which DFT may not use (12 atoms): 12 s on 4 vCPUs (Intel Xeon).", "r²SCAN+rVV10 single point, 2 runs (12 atoms): 16 s (32 k-points, spin-polarised) and 16 s (120 k-points) on 4 vCPUs (AMD EPYC).", "r²SCAN+rVV10 relaxation (12 atoms, 32 k-points, 5 steps): 7 s on 16 vCPUs (AMD EPYC).", "r²SCAN+rVV10 single point with band energies (12 atoms, 32 k-points, bands at 61 k-points): 12 s on 16 vCPUs (AMD EPYC).", "r²SCAN+rVV10 single point with band energies, 3 runs (12 atoms, 32 k-points): from 11 s (bands at 11 k-points) to 15 s (bands at 22 k-points) on 4 vCPUs (AMD EPYC), summing to 40 s.", "Together these used 11 vCPU-minutes."]}}